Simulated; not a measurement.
{"material": "Sm on CdSe(000-1)", "family": "semiconductors under one contact", "design": {"semiconductor": "CdSe", "face": "(000-1)", "contact": "Sm"}, "name": "Sm on CdSe(000-1)", "semiconductor": "CdSe", "semiconductor_face": "(000-1)", "contact": "Sm", "contact_structure": "double hcp", "contact_space_group": "P6_3/mmc", "spin": "none, so any magnetic order is left out", "terminating_element": null, "segregated_element": null, "method": "Periodic cells of alternating semiconductor and contact, each with two interfaces and its own orientation of the contact, which takes the strain. The learned potential PET-MAD chose each cell's endings and arrangement. Our DFT code then relaxed all but the semiconductor's middle in r²SCAN (PAW, 480 eV). A barrier joins r²SCAN's Fermi level to the bulk's HSE06 band edges through the electrostatic potential in that middle, with spin–orbit coupling in the valence edge. It is the named face's, and the interface energy is the mean of that face's and the opposite one's. The interface energy is against the bulk semiconductor and the strained contact, whose strain energy is the learned potential's, at the chemical potentials given, which are in the middle of any range that is left free, and against the pure element for any added atoms. That with no reservoir has each cell at the potentials that favour it least, of those that the two crystals allow. A relaxation has settled once its forces are under 0.12 eV/Å and the next step promises under 0.03 eV, or once they are under 0.35 eV/Å and two steps have gained under 0.03 eV.", "check_against_measurements": {"summary": "The calculated electron barriers were compared with 84 published values, for cleanly laid metals and a few silicides on 16 semiconductors, and their difference between two semiconductors under one contact was 0.42 eV off (root mean square), or 0.38 eV without two partly finished cases. Diamond, SiC, GaN and ZnO were then set aside, as their barriers had been 0.6 to 1.2 eV off in separate checks of changing the contact, and on the other eleven it was 0.30 eV off, against 0.58 eV for predicting none, with barriers that were 0.16 eV too low on average, and nearly 0.4 eV on ZnS, ZnTe and CdTe. The difference between two contacts on one III–V crystal was worse than predicting none, and so was that between two nitrides or other such compounds on Si or Ge. On Ge, counting a later comparison, six of the seven contacts that were calculated under 0.35 eV measure 0.49 to 0.60. The ordered alloys, InAs, GaSb, AlSb, AlP, BP, BAs, BeTe, CdSe, the polar faces of CdS, compound contacts on any of these but Si and Ge, hole barriers, interface energies and the effect of changing the face are unchecked.", "properties": {"electron barrier": {"bar": "missed, with an error in a change of 0.42 eV, against a bar of 0.40 and 1.50 for predicting no change, once two partly finished cases are counted", "least_change_taken_as_resolved": "0.45 eV"}}, "failed": {"a barrier's change between two contacts on one III–V crystal": "an error in a change of 0.22 eV, against a bar of 0.40 and 0.17 for predicting no change", "a barrier's change between two nitrides or other such compounds on Si or Ge": "an error in a change of 0.36 eV, against a bar of 0.40 and 0.26 for predicting no change"}}, "known_limit": "Where our DFT code holds a lanthanide's 4f shell in the core, it uses pslibrary's PAW files with an added f projector. That projector was set by agreement with VASP, so a repeat in VASP isn't wholly independent.", "notes": ["on this polar face the barrier is rough, as the potential's slope in the semiconductor's middle is followed in a straight line to the face", "the 4f electrons of Sm are held in the core, as for a trivalent atom", "every interface is clean and at 0 K; the search lets the outer 3 to 4 Å of each crystal mix, which for a reactive metal can take up most or all of the contact, as that may be only 11 Å thick", "the search is short and can miss the lowest arrangement, and the barriers have no image lowering or band bending", "the k-mesh is shifted to leave out the zone's centre, so states at a band's very edge aren't sampled; a negative barrier means that the Fermi level lies in the band, and its size is rough", "VASP supplied the band edges' small steps from the k-mesh to the true extrema, and the spin–orbit shift", "the learned potential was given Y in place of Sm", "the search could add or remove outer atoms, so the element that meets the contact needn't be the one that usually ends this face"], "caution": "Some of these results are doubtful; see the notes after them.", "electron_barrier_eV": -0.59, "hole_barrier_eV": 2.01, "hse06_band_gap_eV": 1.41, "interface_energy_J_per_m2": -2.67, "interface_energy_with_no_reservoir_J_per_m2": -2.05, "values_are": "means over the cells", "cells_without_a_result": 0, "barrier_standard_error_eV": 0.14, "barrier_standard_error_is": "from the 0.14 eV by which such a contact's cells usually scatter", "chemical_potentials_against_the_elements_eV": {"Cd": -0.76, "Se": -0.76, "Sm": 0.0}, "cells": [{"contact_face": "(0001)", "contact_strains_percent": [3.1, 3.1], "area_angstrom2": 49.1, "formula": "Cd20Se25Sm24", "electron_barrier_eV": -0.59, "hole_barrier_eV": 2.01, "interface_energy_J_per_m2": -2.67, "rough_electron_barrier_at_the_opposite_face_eV": -0.39, "depth_of_the_deepest_atom_whose_bonding_differs_from_the_bulks_angstrom": 3.4, "k_mesh": [4, 4, 1], "largest_force_eV_per_angstrom": 0.058, "relaxation_settled": true, "thickest_mixed_layer_angstrom": 1.6, "contact_atoms": 24, "contact_atoms_over_3.6_angstrom_from_the_semiconductors": 13, "structure_from_the_learned_potential": {"lattice_angstrom": [[6.519, 3.764, 0.0], [-6.519, 3.764, 0.0], [2.179, -0.067, 42.748]], "species": ["Sm", "Sm", "Sm", "Sm", "Se", "Se", "Sm", "Sm", "Sm", "Se", "Se", "Se", "Cd", "Cd", "Cd", "Se", "Se", "Se", "Cd", "Cd", "Cd", "Se", "Se", "Se", "Cd", "Cd", "Cd", "Se", "Se", "Se", "Cd", "Cd", "Cd", "Se", "Se", "Se", "Cd", "Cd", "Cd", "Se", "Se", "Se", "Cd", "Cd", "Cd", "Se", "Se", "Se", "Sm", "Cd", "Cd", "Se", "Se", "Sm", "Sm", "Sm", "Sm", "Sm", "Sm", "Sm", "Sm", "Sm", "Sm", "Sm", "Sm", "Sm", "Sm", "Sm", "Sm"], "cartesian_positions_angstrom": [[0.004, 5.026, -16.809], [3.214, 3.173, -16.8], [-3.195, 3.179, -16.795], [0.012, 1.187, -16.795], [-4.342, 5.028, -14.853], [4.347, 5.024, -14.855], [0.001, 2.491, -13.339], [4.33, 2.539, -13.337], [-4.312, 2.538, -13.328], [2.147, 3.79, -11.983], [-2.136, 3.794, -11.98], [0.005, 7.507, -11.979], [2.172, 3.775, -9.247], [-2.168, 3.774, -9.242], [0.002, 7.534, -9.242], [2.175, 1.265, -8.451], [-2.172, 1.264, -8.451], [0.002, 5.028, -8.445], [2.173, 1.255, -5.757], [-2.173, 1.255, -5.757], [0.0, 5.018, -5.757], [-2.173, 3.764, -4.877], [0.0, 0.0, -4.877], [2.173, 3.764, -4.877], [-2.173, 3.764, -2.212], [0.0, 0.0, -2.212], [2.173, 3.764, -2.212], [2.173, 1.255, -1.332], [-2.173, 1.255, -1.332], [0.0, 5.018, -1.332], [2.173, 1.255, 1.332], [-2.173, 1.255, 1.332], [0.0, 5.018, 1.332], [-2.173, 3.764, 2.212], [0.0, 0.0, 2.212], [2.173, 3.764, 2.212], [-2.173, 3.764, 4.877], [0.0, 0.0, 4.877], [2.173, 3.764, 4.877], [2.173, 1.255, 5.757], [-2.173, 1.255, 5.757], [0.0, 5.018, 5.757], [2.165, 1.203, 8.348], [-2.148, 1.169, 8.365], [-0.033, 4.931, 8.366], [2.172, 3.746, 9.384], [-6.46, 3.693, 9.453], [-2.244, 3.701, 9.453], [2.169, 6.079, 11.0], [-2.84, 5.072, 12.157], [0.659, 1.277, 12.177], [4.159, 4.923, 12.599], [0.198, 4.918, 12.615], [5.45, 3.085, 14.394], [-1.122, 3.073, 14.394], [2.189, 4.896, 14.638], [-4.336, 4.928, 14.819], [-0.036, 1.195, 17.362], [-0.017, 4.945, 17.407], [3.296, 3.069, 17.419], [-3.247, 3.04, 17.418], [-1.069, 3.064, 20.28], [-4.339, 4.942, 20.254], [2.186, 4.943, 20.291], [-1.074, 6.839, 20.281], [1.124, 3.063, 23.174], [-2.165, 4.954, 23.112], [-2.172, 1.215, 23.181], [-5.436, 3.052, 23.174]]}, "structure_relaxed_in_r2scan": {"lattice_angstrom": [[6.519, 3.764, 0.0], [-6.519, 3.764, 0.0], [2.215, -0.094, 43.041]], "species": ["Sm", "Sm", "Sm", "Sm", "Se", "Se", "Sm", "Sm", "Sm", "Se", "Se", "Se", "Cd", "Cd", "Cd", "Se", "Se", "Se", "Cd", "Cd", "Cd", "Se", "Se", "Se", "Cd", "Cd", "Cd", "Se", "Se", "Se", "Cd", "Cd", "Cd", "Se", "Se", "Se", "Cd", "Cd", "Cd", "Se", "Se", "Se", "Cd", "Cd", "Cd", "Se", "Se", "Se", "Sm", "Cd", "Cd", "Se", "Se", "Sm", "Sm", "Sm", "Sm", "Sm", "Sm", "Sm", "Sm", "Sm", "Sm", "Sm", "Sm", "Sm", "Sm", "Sm", "Sm"], "cartesian_positions_angstrom": [[-0.024, 5.019, -17.0], [3.089, 3.245, -16.913], [-3.104, 3.257, -16.926], [0.008, 1.094, -16.931], [-4.345, 5.025, -14.941], [4.353, 5.038, -14.933], [0.016, 2.49, -13.376], [4.316, 2.528, -13.375], [-4.315, 2.553, -13.363], [2.156, 3.787, -11.938], [-2.136, 3.782, -11.932], [-0.002, 7.517, -11.94], [2.172, 3.767, -9.267], [-2.172, 3.767, -9.263], [-0.001, 7.53, -9.268], [2.172, 1.26, -8.418], [-2.173, 1.259, -8.418], [0.001, 5.024, -8.416], [2.173, 1.255, -5.757], [-2.173, 1.255, -5.757], [0.0, 5.018, -5.757], [-2.173, 3.764, -4.877], [0.0, 0.0, -4.877], [2.173, 3.764, -4.877], [-2.173, 3.764, -2.212], [0.0, 0.0, -2.212], [2.173, 3.764, -2.212], [2.173, 1.255, -1.332], [-2.173, 1.255, -1.332], [0.0, 5.018, -1.332], [2.173, 1.255, 1.332], [-2.173, 1.255, 1.332], [0.0, 5.018, 1.332], [-2.173, 3.764, 2.212], [0.0, 0.0, 2.212], [2.173, 3.764, 2.212], [-2.173, 3.764, 4.877], [0.0, 0.0, 4.877], [2.173, 3.764, 4.877], [2.173, 1.255, 5.757], [-2.173, 1.255, 5.757], [0.0, 5.018, 5.757], [2.165, 1.28, 8.387], [-2.156, 1.232, 8.4], [-0.03, 4.995, 8.402], [2.168, 3.813, 9.363], [-6.474, 3.755, 9.4], [-2.235, 3.751, 9.395], [2.15, 6.216, 11.135], [-2.834, 5.216, 12.14], [0.66, 1.477, 12.18], [4.142, 4.788, 12.547], [0.144, 4.773, 12.504], [5.565, 3.04, 14.412], [-1.212, 3.045, 14.432], [2.142, 4.794, 14.659], [-4.342, 4.808, 14.844], [0.038, 1.175, 17.441], [0.074, 4.9, 17.552], [3.387, 3.042, 17.504], [-3.168, 2.941, 17.537], [-1.065, 3.057, 20.363], [-4.338, 4.896, 20.26], [2.213, 4.902, 20.44], [-1.084, 6.812, 20.355], [1.098, 2.987, 23.236], [-2.205, 4.944, 23.17], [-2.172, 1.222, 23.254], [-5.511, 3.051, 23.246]]}}], "notes_on_the_results": {"notes": ["in cell 1 the two interfaces together are rich in the semiconductor's anions, as the search could choose among a face's endings and add atoms; a real contact with fewer to draw on could have another barrier", "at electron barriers under 0.16 eV the Fermi level is inside r²SCAN's own conduction band, whose electrons may hold the barrier up", "in its cell the two crystals have mixed, so the interface isn't abrupt: the barrier there is that of the mixed layer found, and not of the contact's own crystal and face, and the interface energy includes the heat of that reaction, as far as this thin cell and short search let it go", "the search could add or remove atoms at the chemical potentials given, as if from a reservoir, and the interface energy includes what that gained; had the two crystals been their only source, with pure elements left over, the same cells would give −2.05 J/m², or less if those elements reacted in turn", "the calculated gap is 0.2 to 0.4 eV narrower than the measured one"]}, "run_times": ["structure search with the learned potential PET-MAD (69 atoms): 416 s on 16 vCPUs (AMD EPYC).", "r²SCAN relaxation in our DFT code (69 atoms): 100 s on 16 vCPUs (AMD EPYC).", "r²SCAN single point in our DFT code (69 atoms): 267 s on 16 vCPUs (AMD EPYC)."]}